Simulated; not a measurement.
{"formula": "C14H10Hg2S2", "space_group": "P-1", "property": "refractive index and optical absorption", "method": {"name": "r²SCAN+rVV10 by independent particles, moved to HSE06's gap, without excitons, local fields, phonons or spin–orbit coupling", "program": "dft", "known_error": "In our tests on three crystals of molecules or rare-gas atoms the refractive index was 6 to 9% too high, partly because their relaxed cells are denser than the measured ones."}, "notes": ["Local fields, which are strong in a molecule or a molecular ion, would lower the index most along its bonds, and can halve the birefringence. If p, d or f levels of Hg form a band edge, spin–orbit coupling mixes them, which can brighten a weak or forbidden transition, though not one that parity forbids, and can shrink the spread between polarisations.", "The onsets rest on HSE06's gap, which is too narrow in such crystals, and leave out excitons, which lower a real edge and so take back much of that error, or reverse it. In our two tests, that gap lay 0.3 and 0.4 eV above the measured edge of absorption."], "caution": "The crystal's structure or ground state is in some doubt; see the notes after the results.", "structure": {"cell": {"a": 7.922, "b": 9.153, "c": 9.551, "alpha": 91.59, "beta": 90.12, "gamma": 74.33}, "sites": [["Hg", "2i", 0.0481, 0.2361, 0.3794], ["Hg", "2i", 0.3633, 0.9524, 0.1621], ["C", "2i", 0.0669, 0.7212, 0.0939], ["C", "2i", 0.0827, 0.7536, 0.2353], ["C", "2i", 0.0488, 0.1913, 0.0018], ["C", "2i", 0.1135, 0.5574, 0.68], ["C", "2i", 0.1561, 0.1119, 0.0797], ["C", "2i", 0.2065, 0.6391, 0.3037], ["C", "2i", 0.2026, 0.0401, 0.4598], ["C", "2i", 0.2877, 0.5177, 0.2162], ["C", "2i", 0.2866, 0.9423, 0.5369], ["C", "2i", 0.357, 0.8432, 0.7766], ["C", "2i", 0.378, 0.837, 0.6322], ["C", "2i", 0.4196, 0.3817, 0.2486], ["C", "2i", 0.4194, 0.2152, 0.7756], ["C", "2i", 0.4717, 0.7209, 0.843], ["H", "2i", -0.0051, 0.143, 0.7135], ["H", "2i", 0.1238, 0.4721, 0.5961], ["H", "2i", 0.0598, 0.5193, 0.7727], ["H", "2i", 0.2437, 0.5697, 0.7037], ["H", "2i", 0.2395, 0.6451, 0.4134], ["H", "2i", 0.2602, 0.9337, 0.8306], ["H", "2i", 0.3164, 0.233, 0.8548], ["H", "2i", 0.3713, 0.1793, 0.677], ["H", "2i", 0.4548, 0.321, 0.7613], ["H", "2i", 0.4748, 0.7053, 0.955], ["S", "2i", 0.2081, 0.5455, 0.0476], ["S", "2i", 0.4586, 0.3239, 0.4195]], "relaxed_in": "r²SCAN+rVV10", "starting_structure": "a measured one from the Crystallography Open Database"}, "values": {"refractive_index_at_long_wavelengths": 2.16, "electronic_permittivity": 4.66, "refractive_index_at_589_nm": 2.49, "refractive_index_at_589_nm_by_polarisation": {"at 30° from a": 1.74, "at 31° from c": 2.04, "at 54° from b": 3.38}, "birefringence_at_long_wavelengths": 0.988, "birefringence_at_589_nm": 1.642, "abbe_number": null, "onset_of_direct_absorption_at_1_per_μm_eV": 2.43, "onset_above_band_gap_eV": 0.08, "onset_of_direct_absorption_at_10_per_μm_eV": 2.55, "direct_absorption_at_589_nm_per_μm": 0, "efficiency_of_an_ideal_solar_cell_0.5_μm_thick_by_direct_absorption_percent": 13.0}, "ground_state": {"method": "r²SCAN+rVV10", "program": "dft", "energy_above_hull_meV_per_atom": 397, "magnetic_order": "none"}, "notes_on_the_results": {"notes": ["Every transition is moved up by 0.54 eV, which makes the least direct gap 2.42 eV, as in HSE06. The band gap in HSE06 is 2.35 eV, and without phonons nothing is absorbed between the two.", "The transition across r²SCAN+rVV10's least direct gap, at Γ, is forbidden or nearly so: its Kane energy 2|p|²/m is under 0.01 eV. The first transition at that point whose mean Kane energy is 1 eV or more lies 0.05 eV higher.", "Some polarisation reaches 1 per μm at 2.42 eV, and at 3.72 eV all of them do, a spread of 1.30 eV. The first polarisation lies at 58° from b and the last at 39° from b, 78° apart.", "Up to 9 eV, the mean ε₂, smoothed by 0.1 eV, has peaks of 8.9 at 2.8 eV, 3.6 at 5.5 eV and 3.8 at 7.3 eV.", "The mean index rises by 0.8243 from 656 to 486 nm, for an Abbe number of 1.8, which doesn't count, since the crystal absorbs at or near those wavelengths.", "Sunlight (AM1.5G) offers 8.2 mA/cm² above the band gap of 2.35 eV, of which a film 500 nm thick on a mirror, with no reflection at its front, absorbs 6.9 by direct transitions. With only the radiative loss of a perfect absorber with that gap, a film's efficiency would be 13.0%.", "The remaining notes are on the crystal's structure and ground state.", "The crystal's relaxation moved far from the starting structure.", "Its volume ends 8% smaller and its cell's a ends 8% shorter than in the measured structure from which it began. The calculation leaves out thermal and zero-point expansion.", "In our tests on crystals of molecules, so narrow a gap in r²SCAN+rVV10 was typically 25 to 40% narrower than HSE06's, which may itself be too narrow."]}, "run_times": {"this_property": ["HSE06 single point with band energies (56 atoms, 18 k-points, bands at 6 k-points): 63 s on 32 vCPUs (Intel Xeon).", "r²SCAN+rVV10 single point with independent-particle optics (56 atoms, 24 k-points, 269 bands, k·p interpolation between the k-points): 1.8 min on 16 vCPUs (Intel Xeon).", "r²SCAN+rVV10 single point with independent-particle optics (56 atoms, 24 k-points, 1 k-point for the optics, 76 empty bands): 62 s on 16 vCPUs (Intel Xeon).", "Together these used 79 vCPU-minutes."]}}